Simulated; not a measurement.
{"formula": "PbBi2TeO8", "space_group": "Cmmm", "property": "relaxed structure and formation energy", "method": {"name": "r²SCAN", "program": "dft", "known_error": "On oxides and halides in our tests, it missed measured formation enthalpies by 0.07 eV per atom and volumes by 1% on average. Its competing phases and elements may have used any of our builds. Put on one zero, their energies agreed within 0.13 meV per atom in nine of ten, but about one magnetic run in fifty ended in another state."}, "notes": ["A learned potential took the relaxation's first steps, and DFT finished it. No distortion of lower symmetry was looked for, except any that an order of spins or orbitals brings, so the crystal may be unstable against one.", "The values with spin–orbit coupling rest on a further run, with no atom moved. All the others leave it out. In our tests on four compounds of Pb, formation energies lay 0.12 eV per atom below measured enthalpies on average without the coupling, and 0.03 below with it.", "The hull is built from a list of measured and predicted phases of these elements, in the same method. Most of those were relaxed by a learned potential and then loosely by DFT, which in a few left the potential's cell as it was.", "Without spin–orbit coupling, which lowers free atoms of Tl, Pb, Bi and Po, the cohesive energy is too high.", "A label such as O1 counts that element's sites, in the structure's order.", "The formation energy is relative to fcc Pb, rhombohedral Bi, trigonal Te and O₂ molecules.", "Our list of phases has no other structure of this formula, so none was compared."], "caution": "Some of these results are doubtful; see the notes after them.", "structure": {"cell": {"a": 7.1, "b": 7.308, "c": 6.848}, "sites": [["Pb", "2a", 0, 0, 0], ["Bi", "4l", 0, 0.5, 0.2564], ["Te", "2d", 0, 0, 0.5], ["O", "4g", 0.2894, 0, 0], ["O", "4h", 0.2706, 0, 0.5], ["O", "8n", 0, 0.1775, 0.2848]], "relaxed_in": "r²SCAN", "before_relaxation": {"source": "a calculated one from the Alexandria database", "space_group": "Cmmm", "cell": {"a": 7.19, "b": 7.405, "c": 6.901}, "sites": [["Pb", "2a", 0, 0, 0], ["Bi", "4l", 0, 0.5, 0.2561], ["Te", "2d", 0, 0, 0.5], ["O", "4g", 0.2931, 0, 0], ["O", "4h", 0.2705, 0, 0.5], ["O", "8n", 0, 0.178, 0.2826]]}}, "values": {"formation_energy_eV_per_atom": -1.096, "energy_above_hull_meV_per_atom": 94, "cohesive_energy_eV_per_atom": 3.79, "band_gap_eV": 0.69, "gap_is_direct": false, "least_direct_gap_eV": 0.74, "density_g_per_cm3": 8.23, "volume_Å3_per_atom": 14.81, "magnetic_order": "none", "formation_energy_with_spin_orbit_eV_per_atom": -0.98, "band_gap_with_spin_orbit_eV": 0.65, "least_direct_gap_with_spin_orbit_eV": 0.67, "dimensions_of_bonding": 3, "is_polar": false, "nearest_neighbours_Å": {"Te–O": 1.92, "Pb–O": 2.05, "Bi–O": 2.31}, "neighbours": {"Pb": "6 O (2 at 2.05 and 4 at 2.34 Å, the nearest two 180° apart)", "Bi": "6 O (2 at 2.31, 2 at 2.33 and 2 at 2.36 Å) [BiO₆ octahedron, angles 81 to 95°]", "Te": "6 O (2 at 1.92 and 4 at 1.96 Å) [TeO₆ octahedron, angles 83 to 97°]", "O1": "1 Pb at 2.05 Å and 2 Bi at 2.31 Å", "O2": "1 Te at 1.92 Å and 2 Bi at 2.33 Å", "O3": "1 Te at 1.96 Å, 1 Pb at 2.34 Å and 1 Bi at 2.36 Å"}, "shortest_distances_of_other_pairs_Å": {"Bi–Bi": 3.34, "Pb–Bi": 3.96}, "lowest_mixture_of_other_formulas": [{"formula": "Bi6Te2O15", "space_group": "Pnma", "share_of_atoms": 0.639, "formation_energy_eV_per_atom": -1.293}, {"formula": "Pb2TeO6", "space_group": "P-31c", "share_of_atoms": 0.25, "formation_energy_eV_per_atom": -1.129, "structure_is_by_analogy": true}, {"formula": "PbO2", "space_group": "P4_2/mnm", "share_of_atoms": 0.083, "formation_energy_eV_per_atom": -0.964, "structure_is_from": "the Materials Project"}, {"formula": "O2", "space_group": "C2/m", "share_of_atoms": 0.028, "formation_energy_eV_per_atom": -0.028, "structure_is_from": "the Materials Project"}], "energy_above_that_mixture_meV_per_atom": 94}, "notes_on_the_results": {"notes": ["With a gap as narrow as this crystal's, r²SCAN can put the wrong valley lowest, as it does in Ge.", "Through its 6 O, Pb shares edges with 2 Te, and corners with 8 Bi. Through its 6 O, Bi shares edges with 2 Bi, and corners with 4 Pb and 4 Te. Through its 6 O, Te shares edges with 2 Pb, and corners with 8 Bi.", "No moments survive from a start with parallel spins.", "The band gap is indirect, from the zone-boundary point k = (0.5, 0.5, 0) to the zone-boundary point k = (0, 1, 0). The least direct gap lies at the zone-boundary point k = (0.5, 0.5, 0). Here k is in the reciprocal axes of the conventional cell.", "Spin–orbit coupling changes the gap by at most a third, and on average narrows the direct gaps by under a third of the least one, so the bands are taken not to be inverted by it.", "At its size, the gap in r²SCAN is typically 20 to 40% too narrow, by our tests, and can be under half the real one."]}, "run_times": {"relaxation_and_ground_state": ["The learned potential PET-MAD, first guess at the structure, which DFT may not use (12 atoms): 12 s on 4 vCPUs (Intel Xeon).", "r²SCAN single point, 3 runs (12 atoms): from 7 s (72 k-points) to 19 s (72 k-points, spin-polarised) on 4 vCPUs (Intel Xeon), summing to 40 s.", "r²SCAN relaxation (12 atoms, 96 k-points, 7 steps): 16 s on 4 vCPUs (Intel Xeon).", "r²SCAN single point with band energies (12 atoms, 144 k-points, bands at 139 k-points): 6 s on 16 vCPUs (AMD EPYC).", "r²SCAN single point with band energies (12 atoms, 144 k-points, bands at 9 k-points): 8 s on 4 vCPUs (Intel Xeon).", "r²SCAN+SOC single point with band energies, 2 runs (12 atoms, 72 k-points): 11 s (bands at 11 k-points) and 11 s (with a search for the band edges over many further k-points) on 16 vCPUs.", "Together these used 13 vCPU-minutes."]}}